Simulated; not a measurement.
{"formula": "GdFe6Ga6", "space_group": "Immm", "property": "orbital make-up of the electronic states", "method": {"name": "r²SCAN, with Löwdin's projections of the states", "program": "our DFT code", "known_error": "In our tests on 61 crystals, our DFT code and VASP agreed within 0.05 eV on a centre and 1 point on a share nine times in ten, but another choice of orbitals often changes a share by 10 to 60% of itself, and typically moves a centre by 0.1 eV, or by 0.3 for an early metal's d and 0.7 for a metal's p."}, "notes": ["Our DFT code projects the states on free atoms' orbitals, made orthogonal by Löwdin's method, and our own script averages over energy, so counts and shares are approximate.", "A shell's centre is the mean energy of the middle 80% of its filled states, over all its element's atoms, and its marks are the means around their 10% and 90% points. Its count includes its share of the bonds, so a formally empty shell has one too.", "r²SCAN puts Gd's filled 4f states about 3 eV too high, and its empty ones too low.", "Energies are from the Fermi level, and states are counted down to −12 eV, or −17 for Gd 5d, Ga 4s and Ga 4p. A shell may have gaps between its marks, so its centre is a mean and needn't be a level. Weight in a distant band can pull a mark far out, and the centre too.", "Densities of states are of both spins, and are converged to about 5%, except beside narrow peaks and in dips. Those at the Fermi level are averaged over about 0.1 eV, so beside a steep edge they take in its tail.", "The rest of the states lies in shells that aren't named, such as most elements' outer s, or in no orbital, as between the atoms. Most metals' empty p shells aren't projected on, so their neighbours' counts and shares take in part of that weight.", "The d shell of Gd is wide enough to take in part of the neighbours' states, so its weight in the filled states and at the Fermi level can be too high.", "These states are calculated without spin–orbit coupling, which would split Gd 4f.", "The remaining notes are on the crystal's structure and ground state.", "r²SCAN can give a metal moments that are too large, or that the real one lacks, and can choose the wrong order."], "values": {"filled_shells": {"Gd 5d": {"electrons_per_atom": 2.6, "centre_eV": -2.81, "lower_mark_eV": -7.0, "upper_mark_eV": -0.6}, "Gd 4f": {"electrons_per_atom": 7.0, "centre_eV": -4.87, "lower_mark_eV": -4.9, "upper_mark_eV": -4.8}, "Fe 3d": {"electrons_per_atom": 6.7, "centre_eV": -2.48, "lower_mark_eV": -4.3, "upper_mark_eV": -0.8}, "Ga 4s": {"electrons_per_atom": 1.2, "centre_eV": -6.59, "lower_mark_eV": -9.8, "upper_mark_eV": -2.3}, "Ga 4p": {"electrons_per_atom": 2.3, "centre_eV": -3.49, "lower_mark_eV": -8.0, "upper_mark_eV": -0.8}}, "states_at_the_fermi_level_per_eV_per_atom": 0.41, "mean_states_per_eV_per_atom_in_ranges_from_the_fermi_level": {"−1.5 to 0 eV": 0.75, "−0.3 to 0 eV": 0.48, "0 to 0.3 eV": 0.46, "0 to 1.5 eV": 0.52}, "shares_at_the_fermi_level_percent": {"Fe 3d": 54, "Ga 4p": 31, "Gd 5d": 6, "Ga 4s": 3, "Gd 4f": 1, "the rest": 5}, "states_at_the_fermi_level_per_eV_per_atom_of_its_element": {"Gd 5d": 0.34, "Gd 4f": 0.029, "Fe 3d": 0.48, "Ga 4s": 0.026, "Ga 4p": 0.27}}, "structure": {"cell": {"a": 5.014, "b": 8.578, "c": 8.64}, "sites": [["Gd", "2a", 0, 0, 0], ["Fe", "4h", 0, 0.2583, 0.5], ["Fe", "8k", 0.25, 0.25, 0.25], ["Ga", "4g", 0, 0.3353, 0], ["Ga", "4i", 0, 0, 0.3466], ["Ga", "4j", 0.5, 0, 0.1901]], "relaxed_in": "r²SCAN", "starting_structure": "a calculated one from the Open Quantum Materials Database"}, "ground_state": {"method": "r²SCAN", "program": "our DFT code", "energy_above_hull_meV_per_atom": 0, "magnetic_order": "ferrimagnetic"}, "notes_on_the_results": {"notes": ["Within 1.5 eV of the Fermi level the density of states, per eV and atom and averaged over about 0.1 eV, is highest (1.08) at the lower end of that range. Within 1.5 eV of the Fermi level it is lowest (0.41) at the Fermi level."]}, "run_times": {"this_property": ["Our DFT code, r²SCAN single point with density of states (13 atoms, 8×8×8 k-mesh, 15×15×15 k-mesh for the density of states, spin-polarised): 2.5 min on 16 vCPUs (AMD EPYC)."]}}